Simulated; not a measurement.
{"formula": "Cu6TaVS8", "space_group": "P-4m2", "property": "Pockels effect", "method": {"name": "r²SCAN perturbation theory for χ⁽²⁾, the Raman tensors, the Born charges and the vibrations at Γ, in a clamped cell at 0 K and at low optical frequency", "program": "The DFT code, with our own scripts for combining those by Veithen, Gonze and Ghosez's formula", "known_error": "In our tests on three crystals whose gaps in r²SCAN are under 1.5 eV, CdSe's r was 0.9 times the measured one, GaAs's 1.4 times, and CuCl's had the wrong sign."}, "notes": ["r is in Voigt's notation, with x, y and z along a, b and c. Symmetry gives the entries that aren't listed, and all change sign in the inverted crystal.", "Each largest value is over all polarisations of the light and directions of the field. The field's sense, which isn't given, is the one that makes r positive, and its parts' signs follow that.", "A field E changes the refractive index n by −n³rE/2.", "Copper's filled 3d levels lie too high in r²SCAN, which often makes the gap far too narrow, so the electrons' response may be several times too large.", "A direction in square brackets is a lattice vector's.", "The values leave out spin–orbit coupling.", "The remaining notes are on the crystal's structure and ground state.", "r²SCAN puts Cu's and Ag's filled d levels too high, so such a compound's gap is typically 0.6 to 1.1 eV too narrow, and can close."], "structure": {"cell": {"a": 7.685, "c": 5.438}, "sites": [["Cu", "1a", 0, 0, 0], ["Cu", "1b", 0.5, 0.5, 0], ["Cu", "4i", 0.2461, 0.2461, 0.5], ["Ta", "1c", 0.5, 0.5, 0.5], ["V", "1d", 0, 0, 0.5], ["S", "4j", 0.2336, 0, 0.2647], ["S", "4k", 0.2546, 0.5, 0.2562]], "relaxed_in": "r²SCAN", "starting_structure": "a calculated one from the Materials Project"}, "values": {"largest_r_pm_per_V": 0.39, "largest_n3r_pm_per_V": 6.22, "largest_n3r_over_the_permittivity_along_the_field_pm_per_V": 0.94, "of_the_largest_r": {"light_polarised": "along [101]", "field": "at θ = 56° from z and φ = 0° from x", "electrons_part_pm_per_V": 0.59, "ions_part_pm_per_V": -0.2, "clamped_permittivity_along_the_field": 6.62, "vibrations_that_give_most": [{"frequency_cm-1": 208, "part_pm_per_V": -0.08, "kinetic_energy": "37% on S, 35% on Cu and 27% on V"}, {"frequency_cm-1": 118, "part_pm_per_V": -0.03, "kinetic_energy": "81% on Cu and 18% on Ta"}, {"frequency_cm-1": 206, "part_pm_per_V": -0.03, "kinetic_energy": "39% on Cu, 33% on S and 28% on V"}]}, "r_pm_per_V": {"r51": 0.35, "r13": 0.33}, "electrons_parts_pm_per_V": {"r51": 0.51, "r13": 0.52}, "ions_parts_pm_per_V": {"r51": -0.17, "r13": -0.19}, "refractive_indices_for_light_polarised": {"across c": 2.507, "along c": 2.511}}, "ground_state": {"method": "r²SCAN", "program": "dft", "energy_above_hull_meV_per_atom": 0, "magnetic_order": "none"}, "notes_on_the_results": {"notes": ["The electrons' response keeps r²SCAN's own gap, which is about 1.4 eV on its k-mesh, though a mesh can miss the band edges. The cell is clamped, as above its acoustic resonances, so the part that a piezoelectric strain adds is left out.", "The product n³r is largest for about the same light and field as r.", "The ratio of n³r to the clamped permittivity along the field is largest for about the same light and field as r."]}, "run_times": {"this_property": ["r²SCAN DFPT Raman tensors and χ⁽²⁾ with their ground state (16 atoms, 45 k-points, 96-point k-mesh for the density and further k-points of its own for the field's response): 4.2 min on 16 vCPUs (Intel Xeon).", "r²SCAN DFPT Γ-point phonons, permittivity and Born charges with their ground state (16 atoms, 72 k-points, further k-points of its own for the field's response): 2.2 min on 16 vCPUs (Intel Xeon).", "Together these used 1.7 vCPU-hours."]}}